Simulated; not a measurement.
{"formula": "Sr2VCl6", "space_group": "P2_1/c", "property": "orbital make-up of the electronic states", "method": {"name": "r²SCAN+U+rVV10 (U = 1 eV on V), with Löwdin's projections of the states", "program": "our DFT code", "known_error": "In our tests on eleven compounds of Cr to Ni, VASP's U, which acts on other orbitals than our DFT code's, gave the d states 1 to 9 points more of the valence edge, in one made the lowest empty state another band's, and moved the d states' centre up by up to 0.4 eV and the anion's p down by up to 0.6 in the five where those were compared, while another choice of orbitals often changes a share by 10 to 60% of itself."}, "notes": ["Our DFT code projects the states on free atoms' orbitals, made orthogonal by Löwdin's method, and our own script averages over energy, so counts and shares are approximate.", "A shell's centre is the mean energy of the middle 80% of its filled states, over all its element's atoms, and its marks are the means around their 10% and 90% points. Its count includes its share of the bonds, so a formally empty shell has one too.", "Energies are from the valence-band top, and states are counted down to −17 eV. A shell may have gaps between its marks, so its centre is a mean and needn't be a level. Weight in a distant band can pull a mark far out, and the centre too.", "The U lowers the filled states of the shell that it acts on and raises the empty ones, so these figures depend on its size.", "The shares of the highest filled and the lowest empty state are means over any states that are degenerate with them. Those within 0.3 eV can differ, since a flatter band nearby can outweigh that state.", "The rest of the states lies in shells that aren't named, such as most elements' outer s, or in no orbital, as between the atoms. Most metals' empty p shells aren't projected on, so their neighbours' counts and shares take in part of that weight.", "The empty d shell of Sr is projected on for the shares, and not for the counts.", "The d shell of Sr is wide enough to take in part of the neighbours' states, so its weight in the filled states can be too high.", "The remaining notes are on the crystal's structure and ground state.", "In our tests on five chlorides and bromides, the gap in r²SCAN with a U was up to 1.5 eV too narrow.", "r²SCAN+U+rVV10 can choose the wrong magnetic order, or give one to a crystal that really has none."], "caution": "The crystal's structure or ground state is in some doubt; see the notes after the results.", "values": {"filled_shells": {"V 3d": {"electrons_per_atom": 3.7, "centre_eV": -1.01, "lower_mark_eV": -4.3, "upper_mark_eV": -0.1}, "Cl 3p": {"electrons_per_atom": 5.7, "centre_eV": -3.65, "lower_mark_eV": -4.8, "upper_mark_eV": -2.6}}, "shares_within_0.3_eV_of_the_valence_band_top_percent": {"V 3d": 86, "Cl 3p": 12, "Sr 4d": 1, "the rest": 1}, "shares_within_0.3_eV_of_the_conduction_band_bottom_percent": {"V 3d": 78, "Cl 3p": 12, "Sr 4d": 4, "the rest": 6}, "shares_of_the_highest_filled_state_percent": {"V 3d": 83, "Cl 3p": 16, "the rest": 1}, "shares_of_the_lowest_empty_state_percent": {"V 3d": 77, "Cl 3p": 9, "Sr 4d": 7, "the rest": 7}, "other_spins_edge_below_the_valence_band_top_eV": 2.28, "other_spins_edge_above_the_conduction_band_bottom_eV": 0.3, "top_and_bottom_have_opposite_spins": false}, "structure": {"cell": {"a": 6.415, "b": 7.493, "c": 11.127, "beta": 123.93}, "sites": [["Sr", "4e", 0.2844, 0.1082, 0.7454], ["V", "2a", 0, 0, 0], ["Cl", "4e", 0.144, 0.0273, 0.2558], ["Cl", "4e", 0.212, 0.7015, 0.0547], ["Cl", "4e", 0.378, 0.1675, 0.0543]], "relaxed_in": "r²SCAN+U+rVV10 (U = 1 eV on V)", "starting_structure": "a calculated one from the Alexandria database"}, "ground_state": {"method": "r²SCAN+U+rVV10", "program": "our DFT code", "energy_above_hull_meV_per_atom": 0, "magnetic_order": "ferromagnetic", "kind_of_order_is_decided_in_this_method": false}, "notes_on_the_results": {"notes": ["The remaining notes are on the crystal's structure and ground state.", "The magnetic order is undecided, since the lowest states are too close to rank with confidence.", "The gap depends on the order: in r²SCAN+U+rVV10 and on the same k-points, another state, with opposed spins and no net moment, has a gap that is 0.12 eV wider."]}, "run_times": {"this_property": ["Our DFT code, r²SCAN+U+rVV10 single point with density of states, 2 runs (18 atoms, 48 k-points, 432-point k-mesh for the density of states, spin-polarised): 83 s to 2.5 min each on 16 vCPUs.", "Of these, the runs added for the analysis of the shells (methods run: r²SCAN+U+rVV10) used 41 vCPU-minutes.", "Of these, the runs added for the analysis of the band edges (methods run: r²SCAN+U+rVV10) used 22 vCPU-minutes.", "A calculation may also rest on runs that weren't added for it."]}}